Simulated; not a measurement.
{"formula": "TmRhAl", "space_group": "Pnma", "property": "electric field gradients and quadrupole couplings", "method": {"name": "r²SCAN", "program": "our DFT code", "known_error": "In our tests on 74 crystals, 83 quadrupole couplings of various elements lay typically 10% from the measured ones, and within 25% four times in five, though small ones can be far off."}, "notes": ["The gradients are for atoms at rest. Vzz is the tensor's principal value of largest size. A coupling is the size of eQVzz/h, for the isotope's tabulated quadrupole moment Q (Stone, IAEA, INDC(NDS)-0833, 2021).", "In our tests on five metals of lanthanides with 4f in the core, each relaxed in both codes, our DFT code's and VASP's gradients at atoms other than the lanthanide and Pt differed by up to a quarter, and small ones and their asymmetries by more.", "Any hyperfine field from the 4f moments of Tm is left out.", "The remaining notes are on the crystal's structure and ground state.", "Tm is calculated as trivalent, with its 4f electrons held in the core, so their moment and levels are left out. Its PAW file is pslibrary's, regenerated with an added f projector that was set by agreement with VASP."], "caution": "Some of these results are doubtful; see the notes after them.", "values": {"sites": {"Tm": {"Vzz_1e21_V_per_m2": null}, "Rh": {"Vzz_1e21_V_per_m2": 9.35, "asymmetry": 0.47}, "Al": {"Vzz_1e21_V_per_m2": -1.39, "asymmetry": 0.16, "Vzz_axis": "at 58° to its shortest bond (to Rh)", "isotope": "27Al", "quadrupole_coupling_size_MHz": 4.94, "highest_NQR_line_MHz": 1.47}}}, "structure": {"cell": {"a": 6.75, "b": 4.139, "c": 7.884}, "sites": [["Tm", "4c", 0.0367, 0.25, 0.1783], ["Rh", "4c", 0.2626, 0.25, 0.8762], ["Al", "4c", 0.1352, 0.25, 0.5588]], "relaxed_in": "r²SCAN", "starting_structure": "a calculated one from the Materials Project"}, "ground_state": {"method": "r²SCAN", "program": "our DFT code", "energy_above_hull_meV_per_atom": 0, "magnetic_order_without_4f_moments": "none"}, "notes_on_the_results": {"notes": ["In 10²¹ V/m², Vzz comes out as +7.9 (asymmetry 0.28) at Tm. That isn't given as a value, since the 4f electrons are frozen as a round shell, which leaves out their own gradient.", "By Löwdin's projections, Al's p orbital along the axis of Vzz holds 0.84 electrons, and the two across it 0.72 each on average. These counts move charge from anions to cations, so they compare only between sites with like neighbours, and to about 0.03 electron. In our tests an imbalance of under 0.2 electron followed the gradient poorly.", "At Rh, a coarser mesh of k-points may change the gradient by up to a quarter, or by 0.04 × 10²¹ V/m² where it is small.", "The remaining notes are on the crystal's structure and ground state.", "Learned potentials relaxed some other structures of this formula and put them higher, and DFT didn't calculate them, so one may still be lower."]}, "run_times": {"this_property": ["Our DFT code, r²SCAN single point with electric field gradients, 2 runs (12 atoms): 9 s (420 k-points) and 21 s (840 k-points) on 16 vCPUs (AMD EPYC).", "Our DFT code, r²SCAN single point (12 atoms, 420 k-points): 7 s on 16 vCPUs (AMD EPYC).", "Together these used 9.9 vCPU-minutes."]}}